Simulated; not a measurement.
{"formula": "TaS2", "space_group": "P6_3/mmc", "property": "one free layer's structure and bands, and the energy to peel it off the crystal", "method": {"name": "r²SCAN+rVV10, with HSE06 for the gap that is marked so", "program": "dft", "known_error": "Layers with moments or a Hubbard U are all but untested against measurement, and in our tests of r²SCAN+rVV10 on others its exfoliation energies lay within the wide scatter of measurements for three crystals and 35% under the one measurement for a fourth, the gaps of 11 monolayers were on average a fifth narrower than tunnelling spectra give on a substrate (which itself narrows them), and the ionisation energies of three dichalcogenides were within 0.15 eV of the usual values on a substrate, so that with the narrow gaps their affinities came out 0.4 to 0.6 eV too large, while wide-gap BN's ionisation energy was 1.5 eV too small. Those tests were all without HSE06."}, "notes": ["The gap is called direct or indirect in the zone of the layer's magnetic cell.", "X lies along the layer's a, and Y along its b.", "The layer's other figures leave out spin–orbit coupling.", "The free layer keeps the order of spins that it has within the crystal, and no other was tried.", "The crystal's spins or orbitals distort it. The bulk structure given here averages that out, but the layer keeps it, and its strain and contacts are counted from the distorted crystal.", "The shortest contact between the crystal's layers is S–S.", "The layer was relaxed with about 14 Å of vacuum between its images, keeping its symmetry, and wasn't tested for distortions or unstable vibrations. Its cell is converged to about 0.3% by its stress, with any steps made between relaxations in fixed cells.", "The space group and the ground state are the bulk crystal's, as are the sizes of the errors in the later notes, though their warnings about the method hold for the layer too.", "The remaining notes are on the crystal's structure and ground state.", "The ground state's two gaps alone don't show whether spin–orbit coupling has inverted the bands.", "The magnetic orders were compared without spin–orbit coupling, which is strong on Ta, and can change which is lowest.", "r²SCAN+rVV10 can choose the wrong magnetic order, or give one to a crystal that really has none."], "caution": "Some of these results are doubtful; see the notes after them.", "values": {"exfoliation_energy_meV_per_Å2": 22.1, "exfoliation_energy_meV_per_atom": 70, "layer_band_gap_eV": 0.22, "layer_gap_is_direct": null, "layer_least_direct_gap_eV": 0.29, "layer_least_direct_gap_at": "Γ", "layer_band_gap_hse06_eV": 0.58, "layer_band_gap_with_spin_orbit_eV": 0.08, "layer_ionisation_energy_eV": 6.13, "layer_electron_affinity_eV": 5.91, "layer_magnetic_order": "antiferromagnetic", "layer_thickness_between_outermost_nuclei_Å": 3.12, "layer_strain_when_freed_percent": 0.0, "layer_spacing_in_the_crystal_Å": 6.11, "shortest_contact_between_layers_Å": 3.55}, "structure": {"free_layer": {"layer_group_in_its_standard_setting": "p-6m2", "cell": {"a": 3.325, "b": 11.509, "gamma": 90.0}, "columns": ["element", "x", "y", "height_Å", "moment_within_its_sphere_μB"], "atoms": [["Ta", 0.0, 0.1667, 0.0, 0.09], ["Ta", 0.0, 0.6667, 0.0, -0.09], ["Ta", 0.5, 0.4167, 0.0, 0.34], ["Ta", 0.5, 0.9167, 0.0, -0.34], ["S", 0.0, 0.3325, -1.558, 0.01], ["S", 0.0, 0.8325, -1.558, -0.01], ["S", 0.5, 0.0825, -1.558, -0.01], ["S", 0.5, 0.5825, -1.558, 0.01], ["S", 0.0, 0.3325, 1.558, 0.01], ["S", 0.0, 0.8325, 1.558, -0.01], ["S", 0.5, 0.0825, 1.558, -0.01], ["S", 0.5, 0.5825, 1.558, 0.01]], "relaxed_in": "r²SCAN+rVV10"}, "bulk_crystal": {"cell": {"a": 3.324, "c": 12.227}, "sites": [["Ta", "2b", 0, 0, 0.25], ["S", "4f", "1/3", "2/3", 0.1226]], "relaxed_in": "r²SCAN+rVV10", "starting_structure": "a measured one from the Crystallography Open Database"}}, "ground_state": {"method": "r²SCAN+rVV10", "program": "dft", "energy_above_hull_meV_per_atom": 0, "magnetic_order": "antiferromagnetic"}, "notes_on_the_results": {"notes": ["The layer's gap comes out indirect, with its valence top at Γ and its conduction bottom at a point 0.8 of the way from Γ to X, but by under 0.1 eV, too little for the method to settle.", "In HSE06, by the DFT code, at the same positions and without spin–orbit coupling, the layer's gap is 0.58 eV. The crystal's gap in HSE06 is 0.45 eV.", "In the DFT code's r²SCAN+rVV10, the layer's gap is 0.08 eV with spin–orbit coupling and 0.22 eV without. The gaps alone don't show whether it has inverted the bands. The run with it was started with the spins along the layer's normal.", "The cell given is the layer's magnetic one, with 4 times the area of its chemical cell.", "The remaining notes are on the crystal's structure and ground state.", "In its magnetic order, a distortion shifts atoms by up to 0.01 Å, which is averaged out in the structure that is given.", "Calculated moments can open a gap as narrow as this crystal's in one that is really a metal, as r²SCAN's do in TaSe₂, though a real gap may also be wider."]}, "run_times": {"this_property": ["r²SCAN+rVV10 single point, 6 runs (24 atoms, 90 k-points, spin-polarised): 25 to 62 s each on 16 vCPUs, summing to 4.2 min.", "r²SCAN+rVV10 single point, 3 runs (12 atoms, spin-polarised, cell with vacuum): from 79 s (24 k-points) to 1.9 min (30 k-points) on 4 vCPUs (AMD EPYC), summing to 4.9 min.", "r²SCAN+rVV10 relaxation in a fixed cell, 3 runs (12 atoms, 30 k-points, spin-polarised, cell with vacuum): from 55 s (3 steps) to 2.5 min (4 steps) on 16 vCPUs (AMD EPYC), summing to 5.8 min.", "r²SCAN+rVV10 single point with band energies, 6 runs (12 atoms, 30 k-points, spin-polarised, cell with vacuum): from 40 s to 98 s (both of those: bands at 63 k-points) on 16 vCPUs, summing to 6.5 min.", "HSE06 single point with band energies, 2 runs (12 atoms, 10 k-points, spin-polarised, cell with vacuum): 2.8 min (bands at 5 k-points) and 4.6 min (bands at 4 k-points) on 32 vCPUs.", "HSE06 single point with band energies, 7 runs (24 atoms, 24 k-points, spin-polarised): from 5.2 min (bands at 4 k-points) to 11 min (bands at 5 k-points) on 16 vCPUs (AMD EPYC), summing to 60 min.", "PBEsol+U single point, 2 runs (6 k-points, spin-polarised): 10 s (12 atoms, cell with vacuum) and 27 s (24 atoms) on 4 vCPUs.", "HSE06 single point (12 atoms, 10 k-points, spin-polarised, cell with vacuum): 2.2 min on 32 vCPUs (Intel Xeon).", "HSE06 single point (24 atoms, 24 k-points, spin-polarised): 4.5 min on 16 vCPUs (AMD EPYC).", "r²SCAN+rVV10+SOC single point with band energies, 2 runs (12 atoms, 24 k-points, cell with vacuum): 3.5 min (bands at 14 k-points) and 8.9 min (with a search for the band edges) on 16 vCPUs (AMD EPYC).", "Together these used 30 vCPU-hours."]}}